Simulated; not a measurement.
{"material": "amorphous Sb₃₀Te₃₈Se₃₂", "family": "selector and phase-change alloys", "design": {"base": "Te", "second": "Sb", "second_percent": 30, "third": "Se", "third_percent": 32, "fourth": null, "fourth_percent": 0}, "nominal_atomic_percent": {"Sb": 30.0, "Se": 32.0, "Te": 38.0}, "method": "One cell of this glass, which learned potentials quenched from the melt and DFT then relaxed. One cell's values scatter about the glass's. The melts were cooled under a load, which was chosen to bring six trial glasses near their measured densities. So fast a quench leaves more disorder than a real glass has, and the composition may really crystallise or unmix. VASP then calculated the cells in r²SCAN+rVV10 at one k-point, without spin. A cell counts as relaxed if no force is over 0.15 eV/Å. A learned potential proposes how the ions follow a strain or a field, and directions in which it slides are pinned. That can leave one cell's modulus a fifth too high. The moduli are Voigt's averages, an upper bound. Neighbours are counted within 0.4 Å of the sum of their covalent radii but not across four-membered rings, and their means are over the atoms. The mean bond length averages each kind of bond's median. The formation energy is from the elements' crystals and molecules, whose runs had their own cutoff and k-meshes, with no correction. The electrons' responses are plain r²SCAN's. The spectrum is of independent electrons on a finer mesh, with the empty bands raised by HSE06's shift. Tauc's line is fitted where α is 100,000 to 400,000 per cm. The index is at 1550 nm, from that spectrum alone. The index leaves out the defects' absorption, below the Tauc gap or under 0.25 eV in r²SCAN. A nearly gapless cell's index can be a fifth from the others'.", "check_against_measurements": {"summary": "Against measurements on chalcogenide films and glasses, this method's mean error, and its root-mean-square error in a change, were: density 3% low and 4% (32 cases, and 1 with no value); Young's modulus 14% low and 20% (32 cases); index 7% high and 11% (18 cases); dielectric constant κ 4% high and 24% (8 cases, and 2 with no value); Tauc gap 22% low and 29% (27 cases). Over amorphous materials of all sorts, they were 1% high and 2% for 50 bond lengths, and 1% high and 13% for 53 coordination numbers. Between like materials the Tauc gap did no better than predicting no change. There were too few cases to judge dielectric constant κ. No formation energy or thermal conductivity was compared.", "properties": {"density": {"bar": "met", "least_change_taken_as_resolved": "10%"}, "Young's modulus": {"bar": "missed, with an error in a change of 20%, against a bar of 13% and 44% for predicting no change", "least_change_taken_as_resolved": "22%"}, "refractive index": {"bar": "missed, with an error in a change of 11%, against a bar of 3.5% and 22% for predicting no change", "least_change_taken_as_resolved": "13%"}, "mean bond length": {"bar": "missed, with an error in a change of 2.7% among films, against a bar of 2% and 22% for predicting no change", "least_change_taken_as_resolved": "4%"}, "mean coordination number": {"bar": "missed, with an error in a change of 13% (15% among films), against a bar of 10% and 69% for predicting no change", "least_change_taken_as_resolved": "17%"}}, "failed": {"Tauc gap, between like materials": "an error in a change of 29%, against a bar of 9% and 24% for predicting no change"}}, "atoms_in_the_cell": {"Sb": 30, "Se": 32, "Te": 38}, "density_g_per_cm3": 5.524, "youngs_modulus_gpa": 19.618, "mean_coordination": 2.54, "mean_bond_length_angstrom": 2.761, "formation_energy_ev_per_atom": -0.06, "static_dielectric_constant": 36.319, "refractive_index": 4.18, "tauc_gap_ev": 0.841, "bulk_modulus_gpa": 17.35, "shear_modulus_gpa": 7.479, "electronic_dielectric_constant": 15.073, "hse06_gap_between_levels_at_gamma_ev": 0.96, "failures": [], "structure_from_the_learned_potential": {"cubic_cell_side_angstrom": 14.682, "positions_angstrom": {"Sb": [[0.587, 9.382, 3.155], [13.48, 3.806, 6.097], [5.658, 14.383, 7.188], [11.839, 2.139, 9.209], [3.901, 3.31, 2.918], [8.176, 11.667, 9.782], [3.594, 3.193, 6.805], [12.847, 7.999, 6.652], [9.227, 12.444, 6.532], [7.115, 7.956, 10.897], [3.683, 6.555, 10.344], [14.13, 0.421, 12.089], [8.016, 0.642, 13.309], [12.573, 11.865, 5.09], [0.754, 2.491, 0.754], [3.112, 10.673, 13.898], [1.06, 14.124, 7.215], [1.327, 5.267, 3.588], [10.809, 8.733, 3.057], [7.382, 7.989, 2.132], [7.778, 3.288, 2.033], [7.771, 11.667, 0.592], [11.886, 4.111, 2.57], [14.072, 10.714, 13.651], [4.663, 1.4, 11.38], [10.34, 5.782, 8.503], [7.166, 4.299, 11.726], [12.846, 7.25, 11.194], [9.751, 6.123, 14.074], [9.78, 2.667, 5.861]], "Se": [[8.431, 3.128, 14.008], [12.064, 13.071, 7.485], [0.71, 7.773, 11.201], [2.982, 7.518, 2.923], [2.921, 1.279, 1.734], [1.961, 1.457, 5.758], [8.537, 10.123, 3.19], [14.223, 1.171, 9.529], [12.447, 1.51, 6.506], [5.552, 4.5, 1.319], [10.651, 1.926, 3.04], [9.359, 8.53, 0.308], [10.827, 9.367, 5.674], [1.789, 4.945, 1.031], [9.085, 3.478, 8.355], [8.057, 10.314, 11.981], [7.272, 1.229, 10.854], [11.187, 4.913, 5.389], [10.34, 13.107, 4.322], [12.716, 4.67, 9.005], [12.107, 9.194, 12.845], [5.429, 2.123, 8.322], [9.331, 5.423, 1.969], [5.686, 8.972, 0.353], [6.794, 6.542, 13.138], [9.69, 6.198, 10.981], [8.269, 0.106, 7.243], [14.213, 3.031, 3.582], [10.565, 14.309, 10.573], [2.645, 0.044, 9.141], [4.685, 3.751, 12.431], [4.634, 8.848, 11.229]], "Te": [[11.814, 12.22, 11.327], [5.691, 1.536, 4.432], [7.845, 14.082, 2.055], [1.278, 2.517, 12.626], [5.521, 12.981, 9.734], [1.808, 4.024, 8.854], [13.692, 11.862, 9.056], [10.358, 12.198, 14.182], [1.902, 13.157, 14.514], [4.664, 8.888, 4.349], [6.071, 5.537, 9.17], [3.695, 11.126, 8.664], [1.937, 13.474, 11.566], [10.912, 14.641, 0.861], [6.552, 11.359, 6.005], [11.22, 1.648, 12.145], [11.824, 8.971, 9.099], [1.123, 6.113, 7.18], [1.112, 8.803, 0.189], [5.446, 7.172, 6.413], [14.194, 14.106, 4.174], [12.717, 10.696, 2.217], [5.364, 13.642, 3.34], [2.943, 12.192, 6.066], [12.534, 3.516, 14.46], [8.181, 6.786, 5.502], [13.728, 6.956, 3.445], [12.685, 6.284, 14.265], [0.224, 9.908, 6.247], [7.388, 4.188, 4.945], [1.051, 10.417, 11.259], [4.553, 10.867, 1.714], [1.594, 12.533, 3.314], [6.083, 12.553, 13.083], [2.962, 8.038, 7.985], [7.452, 9.579, 8.045], [5.246, 0.369, 14.089], [13.672, 14.173, 0.517]]}}, "structure_relaxed_by_dft": {"cubic_cell_side_angstrom": 14.911, "positions_angstrom": {"Sb": [[0.662, 9.551, 3.353], [13.702, 3.797, 6.302], [5.743, 14.532, 7.273], [11.834, 1.873, 9.262], [4.053, 3.456, 2.941], [8.172, 11.843, 9.975], [3.715, 3.113, 6.804], [12.949, 8.216, 6.764], [9.368, 12.616, 6.734], [7.242, 8.06, 11.067], [3.781, 6.553, 10.379], [14.609, 0.549, 12.204], [8.051, 0.802, 13.466], [12.713, 12.02, 5.131], [0.853, 2.714, 0.675], [3.212, 10.9, 14.124], [1.263, 14.368, 7.233], [1.219, 5.351, 3.62], [10.901, 8.933, 3.119], [7.475, 8.174, 2.218], [7.956, 3.402, 2.016], [7.659, 11.865, 0.634], [12.105, 4.214, 2.6], [14.41, 10.978, 13.896], [4.64, 1.651, 11.71], [10.593, 5.618, 8.696], [7.353, 4.412, 11.887], [13.148, 7.355, 11.603], [9.91, 6.296, 14.308], [10.076, 2.586, 5.769]], "Se": [[8.534, 3.279, 14.184], [12.18, 13.284, 7.629], [0.791, 7.901, 11.56], [2.933, 7.828, 3.098], [3.001, 1.487, 1.678], [2.306, 1.261, 5.645], [8.637, 10.336, 3.25], [14.283, 0.882, 9.682], [12.815, 1.442, 6.475], [5.718, 4.672, 1.387], [10.77, 2.057, 3.007], [9.519, 8.684, 0.415], [11.008, 9.721, 5.751], [1.824, 5.124, 1.056], [9.269, 3.446, 8.397], [7.919, 10.519, 12.194], [7.227, 1.419, 11.044], [11.414, 4.86, 5.508], [10.52, 13.382, 4.536], [12.899, 4.314, 9.182], [12.387, 9.357, 13.079], [5.556, 2.073, 8.328], [9.465, 5.565, 1.95], [5.748, 9.132, 0.437], [7.102, 6.678, 13.365], [9.916, 6.084, 11.139], [8.342, 0.051, 7.365], [14.482, 3.183, 3.607], [10.362, 14.372, 10.969], [2.69, 0.09, 9.209], [4.819, 4.037, 12.65], [4.739, 8.76, 11.432]], "Te": [[11.674, 12.363, 11.783], [5.874, 1.627, 4.361], [8.013, 14.318, 2.053], [1.429, 2.759, 12.75], [5.516, 13.14, 9.823], [1.86, 3.913, 8.814], [13.512, 11.917, 9.29], [10.467, 12.144, 14.532], [1.733, 13.227, 14.575], [4.818, 9.027, 4.41], [6.245, 5.671, 9.291], [3.757, 11.123, 8.872], [1.956, 13.737, 11.645], [10.971, 14.704, 0.561], [6.697, 11.526, 6.136], [11.198, 1.669, 12.11], [12.154, 9.447, 9.263], [1.098, 6.113, 7.332], [1.184, 9.091, 0.283], [5.626, 7.288, 6.449], [14.475, 14.295, 3.849], [12.812, 10.861, 2.334], [5.548, 13.94, 3.376], [2.985, 12.151, 6.354], [12.703, 3.675, 14.681], [8.328, 6.827, 5.615], [13.912, 7.123, 3.478], [13.009, 6.447, 14.451], [0.232, 9.906, 6.393], [7.706, 4.195, 4.982], [1.028, 10.511, 11.476], [4.687, 11.133, 1.711], [1.747, 12.673, 3.384], [6.231, 12.848, 13.216], [3.013, 8.054, 8.022], [7.485, 9.757, 8.199], [5.318, 0.458, 14.328], [13.644, 14.705, 1.096]]}}, "run_times": ["melt and quench on a learned NEP in LAMMPS, and an anneal on PET-MAD-S 1.6, 6 runs (100 atoms): 874 to 1,027 s each on 4 vCPUs (AMD EPYC).", "r²SCAN+rVV10 relaxation in VASP, 5 runs (100 atoms): 978 to 2,810 s each on 16 vCPUs (AMD EPYC, Intel Xeon).", "r²SCAN response to a field in VASP, 2 runs (100 atoms): 2,956 to 4,136 s each on 16 vCPUs (AMD EPYC).", "r²SCAN+rVV10 force constants in VASP, 2 runs (100 atoms): 896 to 1,034 s each on 16 vCPUs (AMD EPYC).", "r²SCAN+rVV10 elastic constants in VASP, 4 runs (100 atoms): 1,010 to 1,660 s each on 16 vCPUs (AMD EPYC, Intel Xeon).", "HSE06 levels in VASP, 3 runs (100 atoms): 170 to 294 s each on 16 vCPUs (AMD EPYC).", "r²SCAN optical spectrum in VASP, 3 runs (100 atoms): 474 to 734 s each on 16 vCPUs (AMD EPYC, Intel Xeon).", "r²SCAN response to a field in VASP, with no result: 127 s on 16 vCPUs (AMD EPYC).", "r²SCAN+rVV10 elastic constants in VASP, with no result: 289 s on 16 vCPUs (Intel Xeon)."]}